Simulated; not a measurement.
{"formula": "BiScS2", "space_group": "R-3m", "property": "Raman spectrum", "method": {"name": "harmonic modes at Γ, from force constants by perturbation theory in r²SCAN", "program": "The DFT code, with our own scripts for the modes and their symmetries", "known_error": "In our tests on 8 metals, half of 23 measured Raman lines were met within 2.1%, but three were 13 to 15% off."}, "notes": ["The lines' areas aren't calculated.", "The k-points can move a metal's low modes far: in our tests a denser mesh raised one by half in one metal, and made a large imaginary one real in another.", "Wavevectors q are in the reciprocal axes of the conventional cell.", "The vibrations are calculated without spin–orbit coupling, which can shift them with such heavy atoms."], "caution": "Some of these results are doubtful; see the notes after them.", "structure": {"cell": {"a": 3.682, "c": 25.255}, "sites": [["Bi", "3a", 0, 0, 0], ["Sc", "3b", 0, 0, 0.5], ["S", "6c", 0, 0, 0.1101]], "relaxed_in": "r²SCAN", "starting_structure": "a calculated one from the Alexandria database"}, "values": {"lines_allowed_by_symmetry": 2, "strongest_line_cm-1": null, "strongest_line_percent_of_area": null, "strongest_line_efficiency_1e-9_per_cm_per_sr": null, "total_efficiency_1e-9_per_cm_per_sr": null, "lines": [{"frequency_cm-1": 208, "symmetry": "Eg", "kinetic_energy_and_motion": "S 100%"}, {"frequency_cm-1": 344, "symmetry": "A1g", "kinetic_energy_and_motion": "S 100%"}], "optical_modes_by_where_symmetry_allows_them": {"Raman": "A1g + Eg", "infrared": "2A2u + 2Eu"}}, "ground_state": {"method": "r²SCAN", "program": "dft", "energy_above_hull_meV_per_atom": 50, "magnetic_order": "none"}, "notes_on_the_results": {"notes": ["In r²SCAN the crystal has no gap, so any laser would be in resonance.", "Its harmonic spectrum, by frozen waves, has a mode of 53i cm⁻¹ at q = (1/2, 0, 1/2), so the crystal may distort at 0 K, and all of this is for the undistorted structure."]}, "run_times": {"this_property": ["r²SCAN DFPT Γ-point phonons with their ground state (4 atoms, 2,700 k-points): 16 min on 16 vCPUs (Intel Xeon)."]}}